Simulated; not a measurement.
{"formula": "Tl2BiP2S7", "space_group": "C2/c", "property": "relaxed structure and ground state", "method": {"name": "MS2", "program": "VASP 6.6.1", "in_general": "The crystal is relaxed with density functional theory in VASP, a plane-wave PAW code, using MS2, a meta-GGA functional, with spin. DFT starts from a learned potential's guess (PET-MAD or PET-OMat) where that lies near the starting structure, and from the starting structure too where the guess goes far. A few collinear magnetic orders are tried wherever a moment survives, and the relaxation keeps the starting symmetry unless such an order lowers it. All this is at 0 K, for perfectly ordered crystals, without zero-point energy, spin–orbit coupling, a Hubbard U or long-range dispersion forces. VASP gives the energies, forces and stresses, and our own optimiser moves the atoms and the cell, with the stress corrected for the finite cutoff. In our tests, runs on one structure settled in states up to 0.17 eV per atom apart, and volumes were up to 8% too small.", "caveats": ["Spin–orbit coupling, which is left out, may narrow this gap. In our tests on 266 insulators with bismuth, pooled over methods from PBE and r²SCAN to hybrids and G₀W₀, it took 0.45 eV off the gap in the median, and up to 1.7."]}, "structure": {"cell": {"a": 23.27, "b": 6.739, "c": 18.756, "beta": 120.37}, "sites": [["Tl", "8f", 0.0052, 0.0445, 0.3769], ["Tl", "8f", 0.1755, 0.4985, 0.5258], ["Bi", "8f", 0.1622, 0.439, 0.7452], ["P", "8f", 0.0483, 0.4663, 0.8082], ["P", "8f", 0.1648, 0.0128, 0.1375], ["S", "8f", 0.0268, 0.4692, 0.8982], ["S", "8f", 0.0965, 0.2158, 0.806], ["S", "8f", 0.1009, 0.2196, 0.5866], ["S", "8f", 0.0998, 0.2951, 0.3046], ["S", "8f", 0.1083, 0.2624, 0.1057], ["S", "8f", 0.2178, 0.0312, 0.7635], ["S", "8f", 0.2309, 0.0223, 0.0959]], "relaxed_in": "MS2", "starting_structure": "a measured one from the Crystallography Open Database", "before_relaxation": {"space_group": "C2/c", "cell": {"a": 22.964, "b": 6.694, "c": 18.472, "beta": 121.2}, "sites": [["Tl", "8f", 0.011, 0.0234, 0.3864], ["Tl", "8f", 0.1819, 0.4988, 0.5269], ["Bi", "8f", 0.1605, 0.4558, 0.7454], ["P", "8f", 0.0488, 0.4824, 0.8112], ["P", "8f", 0.1624, 0.0021, 0.1348], ["S", "8f", 0.0242, 0.4837, 0.8996], ["S", "8f", 0.0985, 0.2295, 0.8104], ["S", "8f", 0.0986, 0.2356, 0.5827], ["S", "8f", 0.1015, 0.2754, 0.3088], ["S", "8f", 0.1048, 0.252, 0.0982], ["S", "8f", 0.2168, 0.0349, 0.7642], ["S", "8f", 0.2305, 0.0085, 0.0931]]}}, "values": {"volume_Å3_per_atom": 26.43, "density_g_per_cm3": 4.73, "formation_energy_eV_per_atom": -0.41, "band_gap_eV": 2.38, "least_direct_gap_eV": 2.49, "magnetic_order": "none"}, "measured": ["Measured at 175 K: a = 22.964 Å, b = 6.694 Å, c = 18.472 Å and β = 121.20° (McGuire et al., Chemistry of Materials, 2005; COD 4000519). The relaxed volume is 4.5% larger. In the measured cell, the relaxed fractional coordinates put every atom within 0.21 Å of its measured place."], "notes_on_the_results": {"notes": ["Relaxed Tl₂BiP₂S₇: space group C2/c, 48 atoms in the primitive cell, 26.43 Å³ per atom, 4.73 g/cm³", "Neighbours: Tl1 has 9 S at 3.18 to 3.60 Å [1 more S at 4.25 Å]. Tl2 has 5 S at 3.06 to 3.48 Å [2 more S at 3.74 to 3.85 Å]. Bi has 7 S at 2.77 to 3.03 Å. P1 has 3 S (1 at 1.99, 1 at 2.03 and 1 at 2.04 Å) and 1 P at 2.20 Å. P2 has 4 S at 2.03 to 2.06 Å. S1 has 1 P at 1.99 Å and 3 Tl (1 at 3.06, 1 at 3.31 and 1 at 3.49 Å). S2 and S4 have 1 P at 2.03 to 2.04 Å, 1 Bi at 2.77 to 2.86 Å (P–S–Bi 87 to 89°) and 2 Tl at 3.46 to 3.54 Å. S3 has 1 P at 2.04 Å, 1 Bi at 2.96 Å and 3 Tl (1 at 3.14, 1 at 3.38 and 1 at 3.60 Å). S5 has 1 P at 2.03 Å, 1 Bi at 3.03 Å and 2 Tl at 3.11 and 3.18 Å. S6 has 1 P at 2.06 Å, 2 Bi at 2.94 and 2.98 Å and 1 Tl at 3.45 Å. S7 has 1 P at 2.05 Å, 1 Bi at 2.77 Å (P–S–Bi 92°) and 1 Tl at 3.48 Å. The shortest Tl–P distance is 3.64 Å.", "DFT ends in this structure both from the starting structure and from a learned potential's guess.", "Formation energy: −0.410 eV per atom, from hcp Tl (space group P6_3/mmc), rhombohedral Bi (space group R-3m), black P (space group Cmce; measured enthalpies usually start from red P or else from white P, which lies higher) and orthorhombic S₈ (space group Fddd).", "Magnetism: no moments survive from a start with parallel spins.", "Band gap (MS2): 2.38 eV, indirect, from a point near k = (1, 0.38, 0) to a point near k = (0.16, 0, 0.41). The least direct gap is 2.49 eV, at a point near k = (0.16, 0, 0.41). Spin–orbit coupling, which is left out, may narrow this gap. In our tests on 266 insulators with bismuth, pooled over methods from PBE and r²SCAN to hybrids and G₀W₀, it took 0.45 eV off the gap in the median, and up to 1.7. Here k is in the reciprocal axes of the conventional cell."]}, "run_times": {"this_calculation": ["The learned potential PET-MAD, first guess at the structure, which DFT may not use (48 atoms): 35 s on 4 vCPUs (AMD EPYC).", "VASP, MS2 single point, 2 runs (48 atoms, 5 k-points, spin-polarised, light settings): 12 min each on 16 vCPUs (AMD EPYC).", "The learned potential PET-OMat, finite-difference Hessian to precondition DFT's relaxation, 3 runs (48 atoms): 15 to 17 s each on 4 vCPUs, summing to 49 s.", "VASP, MS2 relaxation, 2 runs (48 atoms, 5 steps): 15 min (3 k-points) and 21 min (5 k-points) on 16 vCPUs.", "VASP, MS2 relaxation (48 atoms, 24 k-points, 3 steps): 25 min on 32 vCPUs (AMD EPYC).", "VASP, MS2 single point with band energies (48 atoms, 10 k-points, bands at 41 k-points): 59 min on 16 vCPUs (AMD EPYC).", "Together these used 45 vCPU-hours."]}}